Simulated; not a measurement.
{"formula": "LuY3O6", "space_group": "C2", "property": "point defect", "of": {"defect": "Mg on Y's site", "site": ["Y", "4c", 0.0009, 0.2808, 0.2478]}, "method": {"name": "r²SCAN supercell at one k-point, searched from several starting structures in PBEsol, relaxed in VASP, given its energies by single points in our DFT code, corrected for its size, and set against HSE06's band edges", "program": "VASP 6.6.1 for the supercells' structures, with our DFT code for their energies, our DFT code for the band edges and the permittivity, and pydefect 0.10.1 for the correction", "known_error": "Twenty-four acceptors' levels were 0.26 eV from measured ones on average, and mostly too deep, and localised holes were up to 0.8 eV too deep; formation energies were 0.5 eV off for Schottky and Frenkel pairs, nearly all in halides, and a like calculation of neutral oxygen vacancies was 0.8 eV off. All those tests but the oxygen vacancies' had VASP's energies for the supercells, and not our DFT code's. The cells weren't relaxed again in our DFT code, which would usually change the energies only slightly. A capture's relaxation and emission peak are more sensitive to that."}, "notes": ["The remaining notes are on the crystal's structure and ground state.", "The gap in r²SCAN is typically 20 to 30% too narrow, by our tests."], "caution": "Some of these results are doubtful; see the notes after them.", "structure": {"cell": {"a": 14.913, "b": 10.548, "c": 10.543, "beta": 134.99}, "sites": [["Lu", "2a", 0, 0, 0], ["Lu", "2a", 0, 0.498, 0], ["Lu", "4c", 0.249, 0.2819, 0.2166], ["Y", "2b", 0, 0.0636, 0.5], ["Y", "2b", 0, 0.5656, 0.5], ["Y", "4c", 0.0009, 0.2808, 0.2478], ["Y", "4c", 0.0005, 0.7827, 0.7504], ["Y", "4c", 0.2174, 0.5319, 0.4671], ["Y", "4c", 0.2187, 0.0319, 0.969], ["Y", "4c", 0.249, 0.7819, 0.2809], ["O", "4c", 0.0959, 0.6501, 0.2038], ["O", "4c", 0.0981, 0.4119, 0.4879], ["O", "4c", 0.0995, 0.1517, 0.995], ["O", "4c", 0.1017, 0.9104, 0.7087], ["O", "4c", 0.128, 0.9249, 0.2778], ["O", "4c", 0.1285, 0.423, 0.9793], ["O", "4c", 0.1301, 0.1409, 0.4787], ["O", "4c", 0.1305, 0.6427, 0.7814], ["O", "4c", 0.1395, 0.8818, 0.0202], ["O", "4c", 0.1409, 0.1842, 0.7626], ["O", "4c", 0.1417, 0.3798, 0.2587], ["O", "4c", 0.1432, 0.6863, 0.5239]], "relaxed_in": "r²SCAN", "starting_structure": "a guess, made by putting other elements into another crystal's structure, and relaxing or resizing it with learned potentials"}, "values": {"host_band_gap_eV": 5.59, "stable_charges": null, "transition_levels": [{"charges": "+1/0", "above_valence_band_eV": null, "below_conduction_band_eV": null}, {"charges": "0/-1", "above_valence_band_eV": null, "below_conduction_band_eV": null}], "formation_energy_with_fermi_level_at_valence_band_top_eV": {"+1": null, "0": 2.33, "-1": 3.4}, "formation_energy_with_fermi_level_in_mid_gap_eV": 0.6, "growth_for_these_energies": {"favours_the_defect": "most", "chemical_potentials_from_elements_at_0_K_eV": {"Mg": -4.85, "Y": -8.03}, "in_equilibrium_with": ["O₂ gas at 1000 K and 1 bar", "solid Y₂O₃ from the Materials Project", "solid MgO from the Materials Project"]}, "unpaired_electrons": {"+1": null, "0": 1, "-1": 0}, "capture_of_a_carrier": {"charge_before": 0, "captures": "electron", "zero_phonon_line_eV": 4.53, "relaxation_energy_eV": 1.04, "mean_phonon_energy_meV": 49, "huang_rhys_factor": 21.3, "classical_barrier_to_nonradiative_capture_eV": 2.92, "emission_peak_if_radiative_eV": 3.49, "emission_width_at_300_K_eV": 0.62}}, "ground_state": {"method": "r²SCAN", "program": "our DFT code", "energy_above_hull_meV_per_atom": 2, "magnetic_order": "none"}, "notes_on_the_results": {"notes": ["Charges from +3 to −1 were calculated, in a supercell of 80 atoms whose images lie 10.5 Å apart. There, at one mean-value k-point, away from Γ, VASP relaxed 16 defect structures with PBEsol, and then, with r²SCAN, the best at each charge that the defect held. A relaxation stops, often at its first step in the second functional, once it is predicted to gain under 4 meV more in the first or 8 meV in the second, and that gain is counted. One that runs out of steps may have up to 50 meV left. The size correction (after Kumagai and Oba) uses a static permittivity of 12.7 to 12.9 by axis. Of three sites it is on the one that is lowest at a charge of −1, by 0.10 and 0.11 eV in PBEsol. Its other charges were started only there, and on another site its levels may differ. Of the seven sites that Y has, only three were calculated.", "Aligned by the mean electrostatic potential, HSE06's valence-band top lies 0.84 eV below r²SCAN's, and its conduction-band bottom 0.24 eV above r²SCAN's, whose gap is 4.51 eV with the supercell's settings. Unless it is said below, a deep level stays put while those edges move, so its depth changes by that edge's shift.", "The formation energies and levels are from single points in our DFT code with r²SCAN, at the same k-point, on the structures that VASP relaxed: the perfect cell's and the defect's at charges of +2, +1, 0 and −1, and also as the trapped hole distorts it. The elements' energies are our DFT code's too, as the chemical potentials are. The structures, the spins, the orbitals that decide which states count and the relaxation that follows a capture are VASP's. So are r²SCAN's own gap and band edges above, and the energy by which the perfect crystal traps a carrier, which therefore compares only roughly with the energies here.", "The level (+1/0) isn't settled, since if the localised hole comes out too deep, it comes out too near the valence band. At the level (0/−1) the hole is localised on a single O (one with 2 Lu, 1 Mg and 1 Y neighbours). Its energy is taken from the orbital that it empties, in the distorted cell with that orbital filled, since r²SCAN would spread it out, and moves with the valence-band top from r²SCAN to HSE06.", "At a charge of −1, it has 6 O at 2.21 to 2.24 Å, where Y had 6 O at 2.28 Å. At a charge of +1, it has 6 O at 2.02 to 2.32 Å, where Y had 6 O at 2.28 Å, and lies 0.3 Å off the site, and 2 O atoms have moved 0.7 Å towards the defect's site, and two O have formed a bond of 1.56 Å. At a charge of 0 the defect has the localised hole. 58% of its orbital is on one O, with 19% in all on two more O nearby. The first O's 2 bonds to Lu, of 2.19 Å, lengthen by 0.06 Å, its bond to Mg, of 2.24 Å, lengthens by 0.25 Å, and its bond to Y, of 2.30 Å, lengthens by 0.10 Å.", "These energies put the crystal 2 meV per atom above its competing phases of other formulas, which is within the functional's error, so it is taken as level with them, which narrows the chemical potentials' range or fixes them.", "At a charge of 0 the defect can capture an electron from the conduction-band bottom, which frees 4.53 eV. The atoms then move, by 2.7 amu^½ Å in mass-weighted distance, and give 1.04 eV to phonons, so the emission peaks at 3.49 eV. Of that relaxation, 0.33 eV is the correction for the cell's size, mostly for the ions' polarisation beyond it. The motion and its forces are only those within the cell. By the forces that set off that motion, the phonons' mean energy is 49 meV, and so the Huang–Rhys factor is 21. That makes the band 0.53 eV wide at half its height in the cold, and 0.62 eV at 300 K. The two states' parabolas cross 2.9 eV up, which is the classical barrier to capture without light. Any error in HSE06's gap passes into these energies. Stiff modes rule the phonons' mean energy, so the Huang–Rhys factor is a lower bound. The electron is taken from its band's edge, though by this method it first traps itself in this crystal, by perhaps 0.42 eV, which would lower the zero-phonon line by as much. In our tests in GaN, this method's emission peaks were 0.15 to 0.9 eV too low.", "By this method a hole also traps itself in the perfect crystal, by 0.49 eV, so no more than the rest of its depth binds it to the defect.", "O₂ is taken as no richer than at 1000 K and 1 bar, and all else is at 0 K. With the Fermi level less than 2.20 eV below the conduction-band bottom its energy is below zero, so it would form until it had pushed the Fermi level back.", "The charge 0 is stable by only 0.29 eV, which is within this method's error, so it may not be stable at all. This Mg has no valence electron left to give once the defect's charge is −1, so at +1 the further holes are on the host's atoms. Only the nearest neighbours are listed, so longer bonds may be left out. HSE06 often makes so wide a gap too narrow, by a few tenths of an eV or, in the widest, by over 2 eV, so levels may lie further from one edge or both than is given, and one just inside the true gap may be missed. The edges' error also passes into the formation energies of charged states, and of those with a shallow or localised carrier.", "With two or more holes, this defect may have a lower structure than the search found, since two O atoms can then bond, and not every pair was tried. So the values that this is likeliest to change aren't given, and the others are for the structures that were found."]}, "run_times": {"this_property": ["Our DFT code, r²SCAN single point (40 atoms, 24 k-points): 16 s on 16 vCPUs (AMD EPYC).", "Our DFT code, HSE06 single point with band energies (40 atoms, 2×2×2 k-mesh, bands at 2 k-points): 5.1 min on 16 vCPUs (AMD EPYC).", "Our DFT code, r²SCAN single point with band energies (40 atoms, 32 k-points, bands at 4 k-points): 25 s on 16 vCPUs (AMD EPYC).", "Our DFT code, r²SCAN DFPT Γ-point phonons, permittivity and Born charges with their ground state (40 atoms, 24 k-points, further k-points of its own for the field's response): 5.0 min on 16 vCPUs (AMD EPYC).", "pydefect, finite-size charge corrections, 24 runs: 2 to 4 s each on 4 vCPUs, summing to 57 s.", "Our DFT code, r²SCAN single point, 6 runs (80 atoms, 1 k-point): from 38 s (charged cell) to 2.6 min (spin-polarised) on 4 vCPUs (Intel Xeon), summing to 6.8 min.", "Our DFT code, r²SCAN single point with band energies (40 atoms, 32 k-points, bands at 12 k-points): 2.9 min on 4 vCPUs (Intel Xeon).", "Its runs, timed or not, include those on the perfect crystal, and any on an element, but not those behind its hull of competing phases."]}}